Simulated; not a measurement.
{"formula": "Ba2VSe4", "space_group": "P2_1/m", "property": "band gap", "method": {"name": "HSE06, without phonons or spin–orbit coupling", "program": "dft", "known_error": "In our tests on 44 magnetic insulators of 3d metals, HSE06 missed the measured gap, mostly an edge of absorption, by 0.7 eV on average, and was usually too wide."}, "notes": ["HSE06 can open a false gap in a magnetic chalcogenide, pnictide or intermetallic compound of V, Cr, Fe, Co or Ni that is really a metal, or make a real gap far too wide: in one of our tests three times the measured one.", "The remaining notes are on the crystal's structure and ground state.", "r²SCAN+rVV10 can choose the wrong magnetic order, or give one to a crystal that really has none."], "caution": "The crystal's structure or ground state is in some doubt; see the notes after the results.", "values": {"band_gap_eV": 1.33, "gap_type": "direct", "valence_top_at": "Γ", "conduction_bottom_at": "Γ", "least_direct_gap_eV": 1.33}, "structure": {"cell": {"a": 6.949, "b": 6.888, "c": 9.328, "beta": 109.42}, "sites": [["Ba", "2e", 0.1964, 0.25, 0.4156], ["Ba", "2e", 0.2907, 0.25, 0.9617], ["V", "2e", 0.7013, 0.25, 0.7863], ["Se", "2e", 0.862, 0.25, 0.0511], ["Se", "2e", 0.9182, 0.25, 0.6407], ["Se", "4f", 0.477, 0.5083, 0.7203]], "relaxed_in": "r²SCAN+rVV10", "starting_structure": "a calculated one from the Alexandria database"}, "ground_state": {"method": "r²SCAN+rVV10", "program": "dft", "energy_above_hull_meV_per_atom": 3, "band_gap_eV": 0.06, "magnetic_order": "ferromagnetic", "kind_of_order_is_decided_in_this_method": false}, "notes_on_the_results": {"notes": ["Both edges belong to the majority spin.", "The remaining notes are on the crystal's structure and ground state.", "The magnetic order is undecided, since an order that lay near or below parallel spins in rougher runs has no final run on this structure.", "A distortion to a lower symmetry shifts atoms by up to 0.01 Å, which is averaged out in the structure that is given.", "Calculated moments can open a gap as narrow as this crystal's in one that is really a metal, as r²SCAN's do in TaSe₂, though a real gap may also be wider."]}, "run_times": {"this_property": ["HSE06 single point with band energies (14 atoms, 18 k-points, bands at 10 k-points, spin-polarised): 2.8 min on 16 vCPUs (AMD EPYC)."]}}